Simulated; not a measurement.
{"formula": "Ba3NiRu2O9", "space_group": "P-3m1", "property": "Mössbauer parameters", "of": {"nucleus": "99Ru"}, "method": {"name": "r²SCAN", "program": "dft", "known_error": "In our tests its isomer shifts missed 11 measured ones by 0.06 mm/s on average, of a range of 1.9."}, "notes": ["The parameters are for atoms at rest. Velocities are for the γ ray of 89.4 keV. They are calculated without the U, on the structure and in the magnetic order that r²SCAN+U gave. The coupling is eQVzz, for the excited level's tabulated quadrupole moment Q of +231 mb (Stone, IAEA, INDC(NDS)-0833, 2021).", "The hyperfine field rests on the calculated magnetic order, leaves out its orbital and dipolar parts, which can be as large, and isn't given as a value. In our tests on two oxides, with parallel spins, it was 0.9 and 2.9 times the measured one.", "The isomer shift is against Ru metal, from the density at the nucleus by a straight line that is fitted to the measured shifts of 11 sites. Four of those are complex ions, which we calculated in salts of our own choice. We haven't compared this nucleus's calculated couplings with measured ones.", "The gradients are those of the magnetic state, whose order, uneven filling of the orbitals or slight distortion can give a site a gradient or an asymmetry that the structure's symmetry forbids.", "The gradient at Ru depends on how its open d shell is filled, which spin–orbit coupling, left out here, can change. In our tests on four salts of Fe with nearly degenerate d orbitals, the splittings were mostly 1.6 to 3 times too large.", "The remaining notes are on the crystal's structure and ground state.", "r²SCAN+U can choose the wrong magnetic order, or give one to a crystal that really has none."], "caution": "The crystal's structure or ground state is in some doubt; see the notes after the results.", "structure": {"cell": {"a": 5.678, "c": 6.966}, "sites": [["Ba", "1a", 0, 0, 0], ["Ba", "2d", "1/3", "2/3", 0.3369], ["Ni", "1b", 0, 0, 0.5], ["Ru", "2d", "1/3", "2/3", 0.83], ["O", "3e", 0.5, 0, 0], ["O", "6i", 0.1726, 0.8274, 0.6749]], "relaxed_in": "r²SCAN+U (U = 2.4 eV on Ni)", "starting_structure": "a calculated one from the Alexandria database"}, "values": {"sites": {"Ru": {"isomer_shift_mm_per_s": -0.04, "quadrupole_coupling_mm_per_s": -0.06, "Vzz_1e21_V_per_m2": -0.77, "asymmetry": 0, "Vzz_axis": "along c", "contact_hyperfine_field_T": null}}}, "ground_state": {"method": "r²SCAN+U", "program": "dft", "energy_above_hull_meV_per_atom": 11, "magnetic_order": "antiferromagnetic"}, "notes_on_the_results": {"notes": ["At Ru the calculation gives a contact hyperfine field of size 36.4 T.", "By Löwdin's projections, Ru's d orbitals hold 6.03 electrons, and dxy + dx²−y² − (dxz + dyz)/2 − dz² is −0.01, with z along the axis of Vzz. These counts move charge from anions to cations, so they compare only between sites with like neighbours, and to about 0.03 electron. A positive imbalance makes Vzz more positive, but uneven p orbitals, which aren't counted, often outweigh it.", "The remaining notes are on the crystal's structure and ground state.", "The crystal lies 11 meV per atom above another structure of this formula, one from the Materials Project in space group P6_3/mmc.", "The crystal has moments on Ru, which has no U, and in our tests on such compounds the gap in r²SCAN+U was typically a third of HSE06's.", "The ground state leaves out spin–orbit coupling, which is strong on Ru, and can change or remove the moments, and with them the order and any gap."]}, "run_times": {"this_property": ["r²SCAN single point (30 atoms, 36 k-points, spin-polarised): 34 s on 4 vCPUs (AMD EPYC).", "r²SCAN single point (30 atoms, 144 k-points, spin-polarised): 15 s on 16 vCPUs (AMD EPYC).", "r²SCAN single point with electric field gradients (30 atoms, 144 k-points, spin-polarised): 24 s on 16 vCPUs (AMD EPYC).", "r²SCAN single point (30 atoms, 144 k-points, spin-polarised): 26 s on 16 vCPUs (AMD EPYC).", "Together these used 20 vCPU-minutes."]}}